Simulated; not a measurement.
{"formula": "Cu9In11Se20", "space_group": "I-4", "property": "refractive index and optical absorption", "method": {"name": "r²SCAN+rVV10 by independent particles, moved to HSE06's gap, without excitons, local fields, phonons or spin–orbit coupling", "program": "dft", "known_error": "In our tests on 54 crystals with direct gaps over 1.2 eV, it missed the refractive index measured below the gap by 3% on average, while Abbe numbers were about a quarter too high, and absorption near the edge was often only half the measured."}, "notes": ["The onsets share the error of HSE06's gap. In our tests on 80 compounds of Cu or Ag, HSE06 missed the measured gap by 0.35 eV on average, and was usually too narrow.", "Coordinates of k are in the reciprocal axes of the conventional cell.", "The remaining notes are on the crystal's structure and ground state.", "r²SCAN+rVV10 puts Cu's and Ag's filled d levels too high, so such a compound's gap is typically 0.6 to 1.1 eV too narrow, and can close."], "values": {"refractive_index_at_long_wavelengths": 3.6, "electronic_permittivity": 13.0, "refractive_index_at_589_nm": 3.31, "birefringence_at_long_wavelengths": 0.095, "birefringence_at_589_nm": 0.002, "abbe_number": null, "onset_of_direct_absorption_at_1_per_μm_eV": 0.7, "onset_above_band_gap_eV": 0.35, "onset_of_direct_absorption_at_10_per_μm_eV": 0.71, "direct_absorption_at_589_nm_per_μm": 21, "efficiency_of_an_ideal_solar_cell_0.5_μm_thick_by_direct_absorption_percent": 6.2}, "structure": {"cell": {"a": 13.037, "c": 11.774}, "sites": [["Cu", "2a", 0, 0, 0], ["Cu", "8g", 0.0998, 0.292, 0.4887], ["Cu", "8g", 0.103, 0.7993, 0.2509], ["In", "2b", 0, 0, 0.5], ["In", "2c", 0, 0.5, 0.25], ["In", "2d", 0, 0.5, 0.75], ["In", "8g", 0.0946, 0.8051, 0.7496], ["In", "8g", 0.1046, 0.2933, 0.0088], ["Se", "8g", 0.0337, 0.1408, 0.1299], ["Se", "8g", 0.0456, 0.6617, 0.373], ["Se", "8g", 0.0642, 0.6625, 0.9013], ["Se", "8g", 0.0647, 0.1562, 0.6215], ["Se", "8g", 0.2437, 0.7463, 0.1307]], "relaxed_in": "r²SCAN+rVV10", "starting_structure": "a calculated one from the Materials Project"}, "ground_state": {"method": "r²SCAN+rVV10", "program": "dft", "energy_above_hull_meV_per_atom": 46, "magnetic_order": "none"}, "notes_on_the_results": {"notes": ["Every transition is moved up by 0.27 eV, which makes the least direct gap 0.70 eV, as in HSE06. The band gap in HSE06 is 0.34 eV, and without phonons nothing is absorbed between the two. The calculated cell is nearly 5 copies of a smaller one, whose bands it folds together, so the least direct gap here may be an indirect gap of that smaller cell.", "The transition across r²SCAN+rVV10's least direct gap, at a point near k = (0.03, 0.01, 0.36) in this cell's folded zone, is weak: its Kane energy 2|p|²/m is 0.56 eV, as a mean over polarisations (0.00 across c and 1.7 along c). The first transition at that point whose mean Kane energy is 1 eV or more lies 1.66 eV higher. But absorption is strong just above that gap, so the transition across the least direct gap doesn't describe the edge.", "Up to 8 eV, the mean ε₂, smoothed by 0.1 eV, has peaks of 12 at 0.8 eV, 6.7 at 2.2 eV and 9.0 at 5.9 eV.", "Light of 589 nm lies above the direct gap, so the index there is the real part of a complex one, which we haven't tested and which can change fast with the wavelength. The mean index doesn't rise from 656 nm to 486, where it is 3.21 and 2.76, so it has no Abbe number.", "Sunlight (AM1.5G) offers 67.9 mA/cm² above the band gap of 0.34 eV, of which a film 500 nm thick on a mirror, with no reflection at its front, absorbs 60.7 by direct transitions. With only the radiative loss of a perfect absorber with that gap, a film's efficiency would be 6.2%."]}, "run_times": {"this_property": ["HSE06 single point with band energies, 3 runs (40 atoms, 2×2×2 k-mesh): from 93 s (bands at 5 k-points) to 6.4 min (bands at 17 k-points) on 32 vCPUs (Intel Xeon), summing to 13 min.", "HSE06 single point (40 atoms, 2×2×2 k-mesh): 43 s on 32 vCPUs (Intel Xeon).", "r²SCAN+rVV10 single point with independent-particle optics (40 atoms, 32 k-points, 498 bands, k·p interpolation between the k-points): 76 s on 16 vCPUs (AMD EPYC).", "r²SCAN+rVV10 single point with independent-particle optics (40 atoms, 32 k-points, 1 k-point for the optics, 50 empty bands): 59 s on 16 vCPUs (AMD EPYC).", "Together these used 7.7 vCPU-hours."]}}